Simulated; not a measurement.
{"formula": "Au3Ge", "space_group": "Pmm2", "property": "electric field gradients and quadrupole couplings", "method": {"name": "r²SCAN", "program": "dft", "known_error": "These runs use's own PAW data, which differ from the ground state's."}, "notes": ["The gradients are for atoms at rest. Vzz is the tensor's principal value of largest size. A coupling is the size of eQVzz/h, for the isotope's tabulated quadrupole moment Q (Stone, IAEA, INDC(NDS)-0833, 2021). A site's number counts its element's sites in the structure's order.", "Spin–orbit coupling is left out, which can move the gradients at and beside Au. In our tests it moved some heavy elements' by next to nothing, and Bi's in Bi₂Se₃ by over half."], "caution": "Some of these results are doubtful; see the notes after them.", "values": {"sites": {"Au1": {"Vzz_1e21_V_per_m2": 8.55, "asymmetry": 0.86, "Vzz_axis": "along b", "isotope": "197Au", "quadrupole_coupling_size_MHz": 113, "highest_NQR_line_MHz": 63.1}, "Au2": {"Vzz_1e21_V_per_m2": -8.24, "asymmetry": 0.97, "isotope": "197Au", "quadrupole_coupling_size_MHz": 109, "highest_NQR_line_MHz": 62.4}, "Au3": {"Vzz_1e21_V_per_m2": 6.3, "asymmetry": 0.34, "Vzz_axis": "along b", "isotope": "197Au", "quadrupole_coupling_size_MHz": 83.3, "highest_NQR_line_MHz": 42.5}, "Ge": {"Vzz_1e21_V_per_m2": 1.11, "asymmetry": 0.81, "isotope": "73Ge", "quadrupole_coupling_size_MHz": 5.25, "highest_NQR_line_MHz": 0.826}}}, "structure": {"cell": {"a": 2.946, "b": 4.765, "c": 5.055}, "sites": [["Au", "1a", 0, 0, 0], ["Au", "1b", 0, 0.5, 0.3289], ["Au", "1c", 0.5, 0, 0.5039], ["Ge", "1d", 0.5, 0.5, 0.8281]], "relaxed_in": "r²SCAN", "starting_structure": "a calculated one from the Alexandria database"}, "ground_state": {"method": "r²SCAN", "program": "dft", "energy_above_hull_meV_per_atom": 149, "magnetic_order": "none"}, "notes_on_the_results": {"notes": ["By Löwdin's projections in the DFT code, Au1's d orbitals hold 9.71 electrons, and dxy + dx²−y² − (dxz + dyz)/2 − dz² is +0.04, with z along the axis of Vzz; Au2's d orbitals hold 9.72 electrons, and dxy + dx²−y² − (dxz + dyz)/2 − dz² is −0.04, with z along the axis of Vzz; Au3's d orbitals hold 9.74 electrons, and dxy + dx²−y² − (dxz + dyz)/2 − dz² is +0.02, with z along the axis of Vzz. These counts move charge from anions to cations, so they compare only between sites with like neighbours, and to about 0.03 electron. A positive imbalance makes Vzz more positive, but uneven p orbitals, which aren't counted, often outweigh it.", "The gradient at Au1, Au2 and Au3 is less sure than the known error says. Those of linear gold(I) were 11 to 38% too small, and those of square-planar gold(III) up to 1.9 mm/s off, most of all where the measured one is near zero.", "At Ge, a coarser mesh of k-points may change the gradient by up to a quarter, or by 0.04 × 10²¹ V/m² where it is small.", "Where the asymmetry is near 1, Vzz's sign and axis say little.", "The remaining notes are on the crystal's structure and ground state.", "Another structure of this formula, one built by analogy in space group Pmmn, lies 21 meV per atom below the crystal."]}, "run_times": {"this_property": ["r²SCAN single point with electric field gradients (4 atoms, 13,824 k-points): 36 s on 16 vCPUs (Intel Xeon).", "r²SCAN single point with electric field gradients on a coarser k-mesh as a check (4 atoms, 5,472 k-points): 62 s on 4 vCPUs (Intel Xeon).", "r²SCAN single point (4 atoms, 2,880 k-points): 66 s on 4 vCPUs (Intel Xeon).", "Together these used 18 vCPU-minutes."]}}